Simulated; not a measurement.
{"formula": "Ni3InN", "space_group": "Pm-3m", "property": "surface energy and work function", "of": {"face": "(1 0 0)", "terminations": ["Ni2N, with NiIn at 1.92 Å beneath it as cut", "NiIn, with Ni2N at 1.92 Å beneath it as cut"]}, "method": {"name": "r²SCAN on a slab", "program": "dft", "known_error": "In our r²SCAN tests, work functions were 0.2 eV too low on average and up to 0.7 (37 faces of 16 crystals), and five elements' mean surface energies within 21% of measurement; compounds' are untested."}, "notes": ["The slab has no spin, so any moment that Ni would take up at the face is left out.", "The surface stress is rough: in our test on one face of a metal, it went from 0.8 to 1.9 N/m with the mesh and the thickness.", "The cut breaks 27.2 Ni–In (2.71 Å), 27.2 Ni–Ni (2.71 Å) and 6.8 Ni–N (1.92 Å) bonds per nm², for the two new faces together.", "The slab's two sides differ, so its energy and stress are their means, and any pair of numbers is in the order of the terminations.", "The slab is bare and stoichiometric. A learned potential (PET-OMat) chose its cut and starting positions, from which r²SCAN relaxed it, with its middle held. A reconstruction may have been missed, and no other thickness was tried."], "values": {"mean_surface_energy_J_per_m2": 1.29, "work_function_eV": [4.93, 4.4], "mean_tensile_surface_stress_averaged_over_directions_N_per_m": 4.5, "outer_atoms_move_out_from_slab_middle_A": [{"Ni": -0.08, "N": 0.01}, {"Ni": -0.1, "In": 0.21}]}, "structure": {"cell": {"a": 3.837}, "sites": [["Ni", "3c", 0, 0.5, 0.5], ["In", "1a", 0, 0, 0], ["N", "1b", 0.5, 0.5, 0.5]], "relaxed_in": "r²SCAN", "starting_structure": "a calculated one from the Materials Project", "slab": {"atoms": 20, "thickness_A": 15.3, "surface_cell": {"a": 3.84, "b": 3.84, "gamma": 90.0}}}, "ground_state": {"method": "r²SCAN", "program": "dft", "energy_above_hull_meV_per_atom": 0, "magnetic_order": "none"}, "run_times": {"this_property": ["The learned potential PET-OMat, first guess at the structure, which DFT may not use (5 atoms): 9 s on 4 vCPUs (AMD EPYC).", "The learned potential PET-OMat, screening and relaxations of candidate slabs, 3 runs (at most 112 atoms): from 39 s (1 face) to 2.6 min (7 faces) on 16 vCPUs (AMD EPYC), summing to 4.3 min.", "r²SCAN relaxation in a fixed cell (20 atoms, 100 k-points, cell with vacuum, 5 steps): 47 s on 4 vCPUs (Intel Xeon 6975P-C).", "r²SCAN relaxation in a fixed cell, 3 runs (cell with vacuum, 6 steps): from 23 s (30 atoms, 49 k-points) to 82 s (60 atoms, 35 k-points) on 16 vCPUs (AMD EPYC), summing to 2.8 min.", "r²SCAN single point, 5 runs: from 9 s (5 atoms, 3,825 k-points) to 3.8 min (60 atoms, 60 k-points, cell with vacuum) on 4 vCPUs, summing to 6.2 min.", "r²SCAN single point, 3 runs: from 20 s (10 atoms, 1,920 k-points) to 2.1 min (60 atoms, 80 k-points, cell with vacuum) on 16 vCPUs (AMD EPYC), summing to 2.8 min.", "Together these used 3.1 vCPU-hours.", "These runs were for 4 cuts of its faces together."]}}